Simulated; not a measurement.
{"formula": "SrInGe", "space_group": "P6_3/mmc", "property": "relaxed structure and formation energy", "method": {"name": "r²SCAN", "program": "dft", "known_error": "On alloys and other crystals with few anions or none in our tests, it missed measured formation enthalpies by 0.05 eV per atom and volumes by 1.5% on average. Its competing phases and elements may have used any of our builds. Put on one zero, their energies agreed within 0.13 meV per atom in nine of ten, but about one magnetic run in fifty ended in another state."}, "notes": ["A learned potential took the relaxation's first steps, and DFT finished it. No distortion of lower symmetry was looked for, except any that an order of spins or orbitals brings, so the crystal may be unstable against one.", "The hull is built from a list of measured and predicted phases of these elements, in the same method. Most of those were relaxed by a learned potential and then loosely by DFT, which in a few left the potential's cell as it was.", "The states at the Fermi level are averaged over about 0.1 eV.", "A label such as Sr1 counts that element's sites, in the structure's order.", "The formation energy is relative to fcc Sr (ferromagnetic in r²SCAN, unlike the real metal; the moments lower that metal by about 8 meV per Sr atom), tetragonal In and diamond Ge."], "values": {"formation_energy_eV_per_atom": -0.581, "energy_above_hull_meV_per_atom": 15, "cohesive_energy_eV_per_atom": 3.27, "band_gap_eV": 0.0, "states_at_fermi_level_per_eV_per_atom": 0.26, "unenhanced_sommerfeld_coefficient_mJ_per_K2_per_mol_of_atoms": 0.61, "density_g_per_cm3": 5.4, "volume_Å3_per_atom": 28.2, "magnetic_order": "none", "dimensions_of_bonding": 3, "is_polar": false, "nearest_neighbours_Å": {"In–Ge": 2.73, "Sr–In": 3.28, "Sr–Ge": 3.3}, "neighbours": {"Sr1": "6 Ge at 3.30 Å and 6 In at 3.81 Å", "Sr2": "6 In at 3.28 Å and 6 Ge at 3.79 Å", "In": "3 Ge at 2.73 Å and 6 Sr (3 at 3.28 and 3 at 3.81 Å)", "Ge": "3 In at 2.73 Å and 6 Sr (3 at 3.30 and 3 at 3.79 Å)"}, "shortest_distances_of_other_pairs_Å": {"In–In": 3.94}, "lowest_mixture_of_other_formulas": [{"formula": "SrGe2", "space_group": "P-3m1", "share_of_atoms": 0.5, "formation_energy_eV_per_atom": -0.572, "structure_is_from": "the Materials Project"}, {"formula": "SrIn2", "space_group": "P6_3/mmc", "share_of_atoms": 0.5, "formation_energy_eV_per_atom": -0.621, "structure_is_from": "the Materials Project"}], "energy_above_that_mixture_meV_per_atom": 15}, "structure": {"cell": {"a": 4.538, "c": 18.973}, "sites": [["Sr", "2a", 0, 0, 0], ["Sr", "2b", 0, 0, 0.25], ["In", "4f", "1/3", "2/3", 0.1461], ["Ge", "4f", "1/3", "2/3", 0.6054]], "relaxed_in": "r²SCAN", "before_relaxation": {"source": "a calculated one from the Alexandria database", "space_group": "P6_3/mmc", "cell": {"a": 4.607, "c": 18.767}, "sites": [["Sr", "2a", 0, 0, 0], ["Sr", "2b", 0, 0, 0.25], ["In", "4f", "1/3", "2/3", 0.147], ["Ge", "4f", "1/3", "2/3", 0.6048]]}}, "notes_on_the_results": {"notes": ["Learned potentials relaxed some other structures of this formula and put them higher, and DFT didn't calculate them, so one may still be lower. The nearest are in space groups Pnma and P-6m2, and are estimated to lie about 30 and 60 meV per atom higher.", "The relaxed crystal is itself among the listed phases, one built by analogy with a form of SrGaGe.", "No moments survive from a start with parallel spins.", "Its electrons could fill whole bands, but these overlap the next by at least 0.75 eV."]}, "run_times": {"relaxation_and_ground_state": ["The learned potential PET-MAD, first guess at the structure, which DFT may not use (12 atoms): 13 s on 4 vCPUs (AMD EPYC).", "r²SCAN single point, 4 runs (12 atoms): from 12 s (128 k-points, light settings) to 19 s (363 k-points) on 4 vCPUs (AMD EPYC), summing to 57 s.", "r²SCAN relaxation (12 atoms, 128 k-points, 6 steps): 11 s on 16 vCPUs (AMD EPYC).", "r²SCAN single point with band energies (12 atoms, 243 k-points, bands at 90 k-points): 13 s on 16 vCPUs (AMD EPYC).", "Together these used 11 vCPU-minutes."]}}